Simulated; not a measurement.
{"formula": "Y5Mg", "space_group": "Cm", "property": "relaxed structure and formation energy", "method": {"name": "r²SCAN", "program": "dft", "known_error": "On alloys and other crystals with few anions or none in our tests, it missed measured formation enthalpies by 0.05 eV per atom and volumes by 1.5% on average. Its competing phases and elements may have used any of our builds. Put on one zero, their energies agreed within 0.13 meV per atom in nine of ten, but about one magnetic run in fifty ended in another state."}, "notes": ["A learned potential took the relaxation's first steps, and DFT finished it. No distortion of lower symmetry was looked for, except any that an order of spins or orbitals brings, so the crystal may be unstable against one.", "The hull is built from a list of measured and predicted phases of these elements, in the same method. Most of those were relaxed by a learned potential and then loosely by DFT, which in a few left the potential's cell as it was.", "In our tests the cohesive energies of 22 transition metals missed by 0.4 eV per atom on average, and a compound carries its elements' errors in proportion.", "The states at the Fermi level are averaged over about 0.1 eV.", "A label such as Y1 counts that element's sites, in the structure's order.", "The formation energy is relative to hcp Y (ferromagnetic in r²SCAN, unlike the real metal; the moments lower that metal by about 40 meV per Y atom) and hcp Mg.", "The relaxed crystal is itself among the listed phases, one from the Materials Project.", "r²SCAN can give a metal moments that are too large, or that the real one lacks, and can choose the wrong order."], "structure": {"cell": {"a": 12.936, "b": 3.629, "c": 8.404, "beta": 105.38}, "sites": [["Y", "2a", 0, 0, 0], ["Y", "2a", 0.0343, 0, 0.6105], ["Y", "2a", 0.3138, 0, 0.6843], ["Y", "2a", 0.3672, 0, 0.2589], ["Y", "2a", 0.6523, 0, 0.3436], ["Mg", "2a", 0.7082, 0, 0.9421]], "relaxed_in": "r²SCAN", "before_relaxation": {"source": "a calculated one from the Alexandria database", "space_group": "Cm", "cell": {"a": 12.801, "b": 3.61, "c": 8.353, "beta": 104.62}, "sites": [["Y", "2a", 0, 0, 0], ["Y", "2a", 0.0387, 0, 0.6099], ["Y", "2a", 0.3203, 0, 0.6774], ["Y", "2a", 0.3705, 0, 0.2625], ["Y", "2a", 0.6506, 0, 0.34], ["Mg", "2a", 0.7127, 0, 0.942]]}}, "values": {"formation_energy_eV_per_atom": 0.009, "energy_above_hull_meV_per_atom": 46, "cohesive_energy_eV_per_atom": 3.71, "band_gap_eV": 0.0, "states_at_fermi_level_per_eV_per_atom": 1.01, "unenhanced_sommerfeld_coefficient_mJ_per_K2_per_mol_of_atoms": 2.38, "density_g_per_cm3": 4.09, "volume_Å3_per_atom": 31.7, "magnetic_order": "antiferromagnetic", "kind_of_order_is_decided_in_this_method": true, "net_moment_μB_per_formula_unit": 0.0, "dimensions_of_bonding": 3, "is_polar": true, "nearest_neighbours_Å": {"Y–Mg": 3.38, "Y–Y": 3.42}, "neighbours": {"Y1": "3 Mg (2 at 3.39 and 1 at 3.68 Å) and 9 Y at 3.42 to 3.63 Å [anticuboctahedron]", "Y2": "10 Y at 3.42 to 3.65 Å and 2 Mg at 3.58 Å [anticuboctahedron]", "Y3": "2 Mg at 3.38 Å and 10 Y at 3.50 to 3.82 Å [anticuboctahedron]", "Y4": "2 Mg at 3.42 Å and 10 Y at 3.55 to 3.82 Å [anticuboctahedron]", "Y5": "11 Y at 3.53 to 3.63 Å and 1 Mg at 3.63 Å [anticuboctahedron]", "Mg": "10 Y at 3.38 to 3.68 Å and 2 Mg at 3.63 Å [anticuboctahedron]"}, "lowest_mixture_of_other_formulas": [{"formula": "Y", "share_of_atoms": 0.667}, {"formula": "YMg", "space_group": "Pm-3m", "share_of_atoms": 0.333, "formation_energy_eV_per_atom": -0.112, "structure_is_from": "the Materials Project"}], "energy_above_that_mixture_meV_per_atom": 46}, "notes_on_the_results": {"notes": ["Another structure of this formula, one from Alexandria in space group P4/mmm, lies 12 meV per atom below the crystal. That structure has a formation energy of −0.003 eV per atom and 31.7 Å³ per atom, and is listed with 6 atoms in its primitive cell. On its own mesh of k-points, that structure's gap is zero in r²SCAN."]}, "run_times": {"relaxation_and_ground_state": ["The learned potential PET-MAD, first guess at the structure, which DFT may not use (6 atoms): 11 s on 4 vCPUs (Intel Xeon).", "r²SCAN single point, 2 runs (6 atoms): 17 s (270 k-points, light settings) and 28 s (60 k-points, spin-polarised) on 4 vCPUs (AMD EPYC).", "r²SCAN single point, 29 runs (spin-polarised): from 10 s (6 atoms, 270 k-points, light settings) to 3.2 min (12 atoms, 144 k-points, light settings) on 16 vCPUs, summing to 29 min.", "r²SCAN relaxation, 3 runs (spin-polarised): from 50 s (12 atoms, 108 k-points, 5 steps) to 53 s (12 atoms, 120 k-points, 5 steps) on 16 vCPUs, summing to 2.6 min.", "r²SCAN single point with band energies (12 atoms, 240 k-points, bands at 188 k-points, spin-polarised): 80 s on 16 vCPUs (AMD EPYC).", "Together these used 8.9 vCPU-hours."]}}